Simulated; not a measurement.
{"formula": "CuSn(NH3)2(OH)6", "space_group": "P-1", "property": "magnetic ordering temperature, exchange couplings and magnons", "method": {"name": "r²SCAN+U+rVV10 (U = 3 eV on Cu) fit to collinear orders' energies, with a classical Monte Carlo", "program": "The DFT code and UppASD 6.0.2", "known_error": "Our tests had too few crystals with such spins to give its error."}, "notes": ["The couplings are from the energies of collinear orders, with the relaxed crystal held. 14 runs were made, in cells of up to 44 atoms. The k-meshes have 30 to 36 points.", "The magnons are from linear spin-wave theory without anisotropy.", "Without a U, this fit gave KCuF₃ five times its measured temperature, so with spins on Cu its temperatures may be far too high.", "The Curie–Weiss temperature is much rougher than an ordering temperature, and can have the wrong sign where couplings compete.", "A coupling's neighbours are the number of such pairs that an atom of its first site has, on average.", "With the same couplings, quantum spins S would have mean-field and Curie–Weiss temperatures (S + 1)/S times as large as these classical ones.", "With a U the couplings and magnons may still be too strong. Classical spins order too low, which can hide that in the temperature.", "The values leave out spin–orbit coupling.", "The remaining notes are on the crystal's structure and ground state.", "In our tests on ten oxides and oxychlorides of divalent Cu, the gap in r²SCAN with a U missed measured ones by 0.4 eV on average, and was from 1.0 too narrow to 0.4 too wide.", "r²SCAN+U+rVV10 can choose the wrong magnetic order, or give one to a crystal that really has none."], "caution": "Some of these results are doubtful; see the notes after them.", "values": {"neel_temperature_K": 4.3, "mean_field_temperature_K": 6.6, "curie_weiss_temperature_K": -5.5, "model_keeps_the_order": true, "magnon_bandwidth_meV": 3.7, "fastest_magnon_speed_km_per_s": 2.9, "slowest_magnon_speed_km_per_s": 0.89, "mean_spins_with_what_they_induce_μB": {"Cu": 1.0}, "chief_couplings": [{"pair": "Cu–Cu", "distance_Å": 4.81, "neighbours": 2, "spins": "parallel", "J_meV": 0.0}, {"pair": "Cu–Cu", "distance_Å": 5.53, "neighbours": 2, "spins": "opposed", "J_meV": -0.34}, {"pair": "Cu–Cu", "distance_Å": 6.55, "neighbours": 2, "spins": "parallel", "J_meV": 0.07}, {"pair": "Cu–Cu", "distance_Å": 7.11, "neighbours": 2, "spins": "opposed", "J_meV": -0.44}, {"pair": "Cu–Cu", "distance_Å": 7.23, "neighbours": 2, "spins": "opposed", "J_meV": 0.0}, {"pair": "Cu–Cu", "distance_Å": 8.01, "neighbours": 2, "spins": "parallel", "J_meV": 0.01}, {"pair": "Cu–Cu", "distance_Å": 8.39, "neighbours": 2, "spins": "opposed", "J_meV": 0.0}]}, "structure": {"cell": {"a": 4.805, "b": 5.53, "c": 6.551, "alpha": 107.05, "beta": 91.71, "gamma": 93.3}, "sites": [["N", "2i", 0.2549, 0.3109, 0.0531], ["H", "2i", 0.1839, 0.4754, 0.1469], ["H", "2i", 0.2299, 0.6528, 0.6296], ["H", "2i", 0.2885, 0.3383, 0.907], ["H", "2i", 0.3983, 0.9756, 0.2485], ["H", "2i", 0.4261, 0.2945, 0.5438], ["H", "2i", 0.4431, 0.292, 0.1202], ["Cu", "1a", 0, 0, 0], ["Sn", "1b", 0, 0, 0.5], ["O", "2i", 0.2123, 0.8859, 0.2171], ["O", "2i", 0.2474, 0.3303, 0.6091], ["O", "2i", 0.2785, 0.8353, 0.6549]], "relaxed_in": "r²SCAN+U+rVV10 (U = 3 eV on Cu)", "starting_structure": "a measured one from the Crystallography Open Database"}, "ground_state": {"method": "r²SCAN+U+rVV10", "program": "dft", "energy_above_hull_meV_per_atom": 12, "magnetic_order": "antiferromagnetic"}, "notes_on_the_results": {"notes": ["They are fitted to E = −Σ J e·e over pairs of unit vectors, so a positive J favours parallel spins. There are 7 couplings, out to 8.4 Å, which take in those of longer bonds. The fit has no separate term for 2 bonds within that reach. They have as many terms as there are energies, so nothing tests the fit.", "All of one atom's couplings add up to: Cu +1.71 meV. In such a sum each counts as positive where it favours this order. In the model, parallel spins lie 1.6 meV per spin above this order, with the structure held.", "In the model this order is stable against every small turn, so no spiral, canting or other order lies lower.", "The remaining notes are on the crystal's structure and ground state.", "The lowest calculated mixture of competing phases rests on the fitted energy of Cu, with which that metal's compounds are usually off by 0.1 eV for each of its atoms, and seldom by over 0.3. Alloys and other metal-rich compounds of Cu are left out in r²SCAN+U+rVV10, and one of them might lower the mixture."]}, "run_times": {"this_property": ["r²SCAN+U+rVV10 single point, 14 runs (44 atoms, spin-polarised): from 10 s (36 k-points) to 16 s (32 k-points) on 16 vCPUs (AMD EPYC), summing to 3.2 min.", "UppASD, classical Heisenberg Monte Carlo temperature scan with the model's ground state and spin waves (2 spins and 14 couplings per cell, supercells of some thousands of spins): 16 s on 16 vCPUs (Intel Xeon).", "Together these used 56 vCPU-minutes."]}}